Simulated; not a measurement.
{"formula": "C18H46Cl2N2O2Si2", "space_group": "P-1", "property": "electric field gradients and quadrupole couplings", "method": {"name": "r²SCAN+rVV10", "program": "dft", "known_error": "In our tests on 74 crystals, 83 quadrupole couplings of various elements lay typically 10% from the measured ones, and within 25% four times in five, though small ones can be far off."}, "notes": ["The gradients are for atoms at rest. Vzz is the tensor's principal value of largest size. A coupling is the size of eQVzz/h, for the isotope's tabulated quadrupole moment Q (Stone, IAEA, INDC(NDS)-0833, 2021). A site's number counts its element's sites in the structure's order.", "Our tests had no ²H, and no ¹⁴N in a molecule. Where water or a CH₃, NH₃ or NH₄ group turns, a measured coupling is an average, and can be far smaller.", "The remaining notes are on the crystal's structure and ground state.", "In a crystal of molecules, the gap in r²SCAN+rVV10 was typically 35 to 45% narrower than by G₀W₀ in our tests."], "caution": "Some of these results are doubtful; see the notes after them.", "values": {"sites": {"N": {"Vzz_1e21_V_per_m2": 2.72, "asymmetry": 0.99, "isotope": "14N", "quadrupole_coupling_size_MHz": 1.35, "highest_NQR_line_MHz": 1.34}, "H1": {"Vzz_1e21_V_per_m2": 2.67, "asymmetry": 0.06, "isotope": "2H", "quadrupole_coupling_size_MHz": 0.184, "highest_NQR_line_MHz": 0.141}, "H2": {"Vzz_1e21_V_per_m2": 2.83, "asymmetry": 0.03, "isotope": "2H", "quadrupole_coupling_size_MHz": 0.196, "highest_NQR_line_MHz": 0.148}, "H3": {"Vzz_1e21_V_per_m2": 2.88, "asymmetry": 0.03, "isotope": "2H", "quadrupole_coupling_size_MHz": 0.199, "highest_NQR_line_MHz": 0.151}, "H4": {"Vzz_1e21_V_per_m2": 2.65, "asymmetry": 0.08, "isotope": "2H", "quadrupole_coupling_size_MHz": 0.183, "highest_NQR_line_MHz": 0.141}, "H5": {"Vzz_1e21_V_per_m2": 2.79, "asymmetry": 0.03, "isotope": "2H", "quadrupole_coupling_size_MHz": 0.193, "highest_NQR_line_MHz": 0.146}, "H6": {"Vzz_1e21_V_per_m2": 2.79, "asymmetry": 0.02, "isotope": "2H", "quadrupole_coupling_size_MHz": 0.193, "highest_NQR_line_MHz": 0.145}, "H7": {"Vzz_1e21_V_per_m2": 2.74, "asymmetry": 0.03, "isotope": "2H", "quadrupole_coupling_size_MHz": 0.189, "highest_NQR_line_MHz": 0.143}, "H8": {"Vzz_1e21_V_per_m2": 2.78, "asymmetry": 0.02, "isotope": "2H", "quadrupole_coupling_size_MHz": 0.192, "highest_NQR_line_MHz": 0.145}, "H9": {"Vzz_1e21_V_per_m2": 2.67, "asymmetry": 0.11, "isotope": "2H", "quadrupole_coupling_size_MHz": 0.185, "highest_NQR_line_MHz": 0.144}, "H10": {"Vzz_1e21_V_per_m2": 2.89, "asymmetry": 0.03, "isotope": "2H", "quadrupole_coupling_size_MHz": 0.2, "highest_NQR_line_MHz": 0.151}, "H11": {"Vzz_1e21_V_per_m2": 2.64, "asymmetry": 0.08, "isotope": "2H", "quadrupole_coupling_size_MHz": 0.182, "highest_NQR_line_MHz": 0.141}, "H12": {"Vzz_1e21_V_per_m2": 2.73, "asymmetry": 0.07, "isotope": "2H", "quadrupole_coupling_size_MHz": 0.189, "highest_NQR_line_MHz": 0.145}, "H13": {"Vzz_1e21_V_per_m2": 2.76, "asymmetry": 0.02, "isotope": "2H", "quadrupole_coupling_size_MHz": 0.191, "highest_NQR_line_MHz": 0.144}, "H14": {"Vzz_1e21_V_per_m2": 2.87, "asymmetry": 0.03, "isotope": "2H", "quadrupole_coupling_size_MHz": 0.198, "highest_NQR_line_MHz": 0.15}, "H15": {"Vzz_1e21_V_per_m2": 2.58, "asymmetry": 0.09, "isotope": "2H", "quadrupole_coupling_size_MHz": 0.178, "highest_NQR_line_MHz": 0.138}, "H16": {"Vzz_1e21_V_per_m2": 2.79, "asymmetry": 0.03, "isotope": "2H", "quadrupole_coupling_size_MHz": 0.193, "highest_NQR_line_MHz": 0.146}, "H17": {"Vzz_1e21_V_per_m2": 2.12, "asymmetry": 0.05, "isotope": "2H", "quadrupole_coupling_size_MHz": 0.146, "highest_NQR_line_MHz": 0.112}, "H18": {"Vzz_1e21_V_per_m2": 2.78, "asymmetry": 0.02, "isotope": "2H", "quadrupole_coupling_size_MHz": 0.192, "highest_NQR_line_MHz": 0.145}, "H19": {"Vzz_1e21_V_per_m2": 2.8, "asymmetry": 0.02, "isotope": "2H", "quadrupole_coupling_size_MHz": 0.193, "highest_NQR_line_MHz": 0.146}, "H20": {"Vzz_1e21_V_per_m2": 2.75, "asymmetry": 0.03, "isotope": "2H", "quadrupole_coupling_size_MHz": 0.19, "highest_NQR_line_MHz": 0.144}, "H21": {"Vzz_1e21_V_per_m2": 2.76, "asymmetry": 0.04, "isotope": "2H", "quadrupole_coupling_size_MHz": 0.191, "highest_NQR_line_MHz": 0.145}, "H22": {"Vzz_1e21_V_per_m2": 2.6, "asymmetry": 0.06, "isotope": "2H", "quadrupole_coupling_size_MHz": 0.179, "highest_NQR_line_MHz": 0.137}, "H23": {"Vzz_1e21_V_per_m2": 2.79, "asymmetry": 0.03, "isotope": "2H", "quadrupole_coupling_size_MHz": 0.193, "highest_NQR_line_MHz": 0.146}, "Si": {"Vzz_1e21_V_per_m2": 4.68, "asymmetry": 0.17}, "C1": {"Vzz_1e21_V_per_m2": 3.47, "asymmetry": 0.38}, "C2": {"Vzz_1e21_V_per_m2": -1.21, "asymmetry": 0.3}, "C3": {"Vzz_1e21_V_per_m2": 0.51, "asymmetry": 0.23}, "C4": {"Vzz_1e21_V_per_m2": 3.69, "asymmetry": 0.21}, "C5": {"Vzz_1e21_V_per_m2": 0.47, "asymmetry": 0.33}, "C6": {"Vzz_1e21_V_per_m2": -1.64, "asymmetry": 0.02}, "C7": {"Vzz_1e21_V_per_m2": 3.64, "asymmetry": 0.36}, "C8": {"Vzz_1e21_V_per_m2": 0.53, "asymmetry": 0.2}, "C9": {"Vzz_1e21_V_per_m2": -1.24, "asymmetry": 0.03}, "O": {"Vzz_1e21_V_per_m2": 16.4, "asymmetry": 0.42, "isotope": "17O", "quadrupole_coupling_size_MHz": 10.1, "highest_NQR_line_MHz": 2.95}, "Cl": {"Vzz_1e21_V_per_m2": 2.79, "asymmetry": 0.7, "Vzz_axis": "towards a neighbouring H", "isotope": "35Cl", "quadrupole_coupling_size_MHz": 5.52, "highest_NQR_line_MHz": 2.98}}}, "structure": {"cell": {"a": 6.131, "b": 6.203, "c": 18.475, "alpha": 88.86, "beta": 88.02, "gamma": 62.12}, "sites": [["N", "2i", 0.1785, 0.2468, 0.4347], ["H", "2i", 0.0141, 0.7487, 0.6571], ["H", "2i", 0.0299, 0.2196, 0.6913], ["H", "2i", 0.0344, 0.3885, 0.7666], ["H", "2i", 0.0733, 0.6202, 0.4372], ["H", "2i", 0.0774, 0.9207, 0.8881], ["H", "2i", 0.0817, 0.6261, 0.0888], ["H", "2i", 0.1215, 0.0969, 0.0432], ["H", "2i", 0.1306, 0.1926, 0.1321], ["H", "2i", 0.1415, 0.1215, 0.4632], ["H", "2i", 0.1598, 0.0688, 0.772], ["H", "2i", 0.1756, 0.4547, 0.5622], ["H", "2i", 0.2185, 0.3448, 0.3283], ["H", "2i", 0.27, 0.646, 0.0174], ["H", "2i", 0.275, 0.6145, 0.7814], ["H", "2i", 0.3138, 0.8245, 0.3622], ["H", "2i", 0.2896, 0.4096, 0.8939], ["H", "2i", 0.3598, 0.2089, 0.4469], ["H", "2i", 0.4026, 0.4248, 0.086], ["H", "2i", 0.4, 0.097, 0.8744], ["H", "2i", 0.4319, 0.1886, 0.9619], ["H", "2i", 0.4344, 0.6052, 0.6993], ["H", "2i", 0.4561, 0.0804, 0.6515], ["H", "2i", 0.4999, 0.7177, 0.7777], ["Si", "2i", 0.2987, 0.7326, 0.2182], ["C", "2i", -0.0055, 0.503, 0.541], ["C", "2i", 0.0085, 0.2336, 0.7504], ["C", "2i", 0.1088, 0.0564, 0.1008], ["C", "2i", 0.1726, 0.2137, 0.3557], ["C", "2i", 0.2628, 0.6128, 0.0756], ["C", "2i", 0.3079, 0.7971, 0.1183], ["C", "2i", 0.3581, 0.957, 0.3335], ["C", "2i", 0.4387, 0.226, 0.9038], ["C", "2i", 0.4549, 0.5784, 0.7579], ["O", "2i", 0.3493, 0.9432, 0.2575], ["Cl", "2i", 0.294, 0.8378, 0.5522]], "relaxed_in": "r²SCAN+rVV10", "starting_structure": "a measured one from the Crystallography Open Database"}, "ground_state": {"method": "r²SCAN+rVV10", "program": "dft", "energy_above_hull_meV_per_atom": 122, "magnetic_order": "none"}, "notes_on_the_results": {"notes": ["By Löwdin's projections, Cl's p orbital along the axis of Vzz holds 1.85 electrons, and the two across it 1.93 each on average. These counts move charge from anions to cations, so they compare only between sites with like neighbours, and to about 0.03 electron. In our tests an imbalance of under 0.2 electron followed the gradient poorly.", "Where the asymmetry is near 1, Vzz's sign and axis say little.", "The remaining notes are on the crystal's structure and ground state.", "Its volume ends 6% smaller than in the measured structure from which it began. The calculation leaves out thermal and zero-point expansion."]}, "run_times": {"this_property": ["r²SCAN+rVV10 single point with electric field gradients (72 atoms, 60 k-points): 21 s on 16 vCPUs (AMD EPYC).", "r²SCAN+rVV10 single point (72 atoms, 60 k-points): 22 s on 16 vCPUs (AMD EPYC).", "Together these used 11 vCPU-minutes."]}}